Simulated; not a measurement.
{"formula": "KNaAl2O(AsO4)2", "space_group": "Pnma", "property": "spin–orbit splittings at the band edges", "method": {"name": "r²SCAN with spin–orbit coupling", "program": "dft", "known_error": "In our tests on 11 semiconductors with no atom heavier than tellurium, r²SCAN's split-off energies were typically 5% under the measured ones (in Carrier and Wei, arXiv:cond-mat/0403409), while its gaps are usually too narrow, and its spin splittings have had only one test against measurement (Sakano et al., arXiv:1205.3005)."}, "notes": ["The bands, and so the gap, were made self-consistent with spin–orbit coupling, with no atom moved.", "The crystal has an inversion, which with time reversal keeps every level twofold, so no band's spins are split.", "The remaining notes are on the crystal's structure and ground state.", "The gap in r²SCAN is typically 20 to 30% too narrow, by our tests."], "values": {"r²SCAN_gap_without_the_coupling_eV": 4.57, "r²SCAN_gap_with_the_coupling_eV": 4.57, "valence_top_at": "Γ", "conduction_bottom_at": "Γ", "valence_spin_splitting_meV": 0, "valence_spin_splitting_coefficient_α_eV_Å": 0, "conduction_spin_splitting_meV": 0, "conduction_spin_splitting_coefficient_α_eV_Å": 0}, "structure": {"cell": {"a": 8.256, "b": 5.515, "c": 16.95}, "sites": [["K", "4c", 0.0497, 0.25, 0.231], ["Na", "4c", 0.0797, 0.25, 0.6337], ["Al", "4a", 0, 0, 0], ["Al", "4c", 0.2187, 0.25, 0.4399], ["As", "4c", 0.1908, 0.25, 0.8516], ["As", "4c", 0.3306, 0.25, 0.0591], ["O", "4c", 0.0146, 0.25, 0.4824], ["O", "4c", 0.0424, 0.25, 0.924], ["O", "4c", 0.0996, 0.25, 0.7656], ["O", "4c", 0.3345, 0.25, 0.1559], ["O", "4c", 0.4425, 0.25, 0.4359], ["O", "8d", 0.188, 0.5037, 0.3666], ["O", "8d", 0.2282, -0.0012, 0.0258]], "relaxed_in": "r²SCAN", "starting_structure": "a measured one from the Crystallography Open Database"}, "ground_state": {"method": "r²SCAN", "program": "dft", "energy_above_hull_meV_per_atom": 9, "magnetic_order": "none"}, "notes_on_the_results": {"notes": ["Without the coupling, neither edge is a threefold level that lies clear of the other bands, so no split-off energy is given."]}, "run_times": {"this_property": ["r²SCAN+SOC single point with band energies (60 atoms, 12 k-points, with a search for the band edges over many further k-points): 41 s on 16 vCPUs (AMD EPYC)."]}}